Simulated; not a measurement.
{"material": "amorphous SiO₂/largely crystalline HfO₂ with an oxide layer of 75% Th and 25% Mg", "family": "dipole layers between amorphous silica and largely crystalline hafnia", "design": {"dopant": "Th", "codopant": "Mg", "share": 25}, "added_cations_1e14_per_cm2": {"Mg": 1.81, "Th": 5.44}, "method": "Learned potentials made this structure. NEP89 quenched the two films, and PET-MAD relaxed them, and then, with every mass set to 25 u, melted the middle of the stack at 5000 K, held it at 3200 K for 4.5 ps, cooled it to 1400 K in 9 ps and then to 100 K, and relaxed it. r²SCAN at 500 eV (PAW, Γ point, dipole correction) then relaxed it for up to 12 steps, towards 0.12 eV/Å. Atoms tagged 0 stayed where the potentials put them, and those tagged 2 moved as one body. The undoped stacks' and crystalline oxides' values were calculated beforehand in the DFT code, with the same PAW files. A threshold shift is the vacuum step of a blank, which is the same stack with a layer of HfO₂, less this stack's.", "check_against_measurements": "This method missed its check: for six elements, differences between mean shifts were 0.32 V off, where 0.25 was allowed and predicting no change gives 0.44. That supports a large change's direction, and not its size. The other quantities are unchecked. No measured shift was compared for Th.", "limits": "There is no silicon channel, gate metal or fixed charge, and the layer was put at the interface by hand. The potentials have no explicit long-range electrostatics. PET-MAD's energies favour large dipoles more than r²SCAN's do, so it probably exaggerates differences between layers. The slab's free faces can set its gap. The melt's height is fixed by an assumed volume for each oxide, which the added thickness mostly repeats.", "note": "This is one small glass. Its step scatters from glass to glass by 0.6 to 1.2 V, depending on the layer, so only the mean of many is a prediction. A state's shares are as the DFT code divides it among the atoms, and another division would give other shares.", "zero_of_the_shifts": "The blank only adds HfO₂ to HfO₂, which should shift nothing, yet its vacuum step lies 0.26 ± 0.05 V from that of the stack with no layer, for an unknown cause. So the zero of these shifts is unsure by about that much, and those from the blank were mostly more negative than the measured ones.", "threshold_shift_of_all_cells_V": {"mean": -0.426, "standard_error": 0.066, "cells": 126, "mean_from_the_stack_with_no_layer": -0.151}, "r2SCAN": {"vacuum_step_hafnia_less_silica_eV": 1.589, "slab_gap_eV": 2.533, "highest_filled_state_shares": {"O": 0.95, "Si": 0.0, "Hf": 0.05, "Th": 0.0, "Mg": 0.0}, "lowest_empty_state_shares": {"O": 0.63, "Si": 0.37, "Hf": 0.0, "Th": 0.0, "Mg": 0.0}, "threshold_shift_V": -3.197, "largest_force_left_eV_per_angstrom": 0.655, "dopants": {"Mg": {"effective_coordination_number": 5.18, "oxygen_bond_angstrom": 2.094, "share_of_its_oxygens_on_Si": 0.0, "share_of_its_oxygens_on_Hf": 0.89}, "Th": {"effective_coordination_number": 5.7, "oxygen_bond_angstrom": 2.345, "share_of_its_oxygens_on_Si": 0.35, "share_of_its_oxygens_on_Hf": 0.52}}, "Si_O_Si_bridges": 42, "oxygens_on_one_Si": 12, "O_O_bonds": 0}, "structure_from_the_learned_potentials": {"cell_angstrom": [10.5, 10.5, 29.0], "elements": "O O O Si O Si O Si O O O Si Si O Si O Si O O Si O O O Si Si O O O Si Si O Si O Si O Si O Si O Si O O Si O Si O O O O Si O O O O O O O O O O Si O Si O Si O O O O O Si O Hf Hf O Hf O O O O O O Hf O Hf Hf O Hf O Hf O O O O O Hf Hf Hf O O Hf O Hf O O O O Hf Hf O O O Hf O O O Hf O O Hf O O O Hf O O O O O O Hf O Hf O O O Hf O O Hf O O Hf O O Th Th O O O O Mg O O Th O Th O Th O O O O Th Mg O", "tags": "1110100110100011111010010000001110010101011001001011010100111100100011102221121221221211112211121112121211212121221211222122212121112122121212211111111111111111111111", "positions_angstrom": [[2.692, 5.929, 9.961], [3.97, 2.072, 15.664], [4.43, 0.048, 9.668], [3.048, 6.274, 8.466], [8.356, 9.281, 11.113], [3.704, 4.766, 6.001], [3.866, 1.414, 7.511], [3.519, 9.727, 10.758], [4.961, 6.263, 13.027], [5.513, 8.206, 5.386], [9.882, 4.892, 11.568], [8.765, 9.824, 6.319], [5.03, 0.634, 8.328], [2.208, 0.648, 5.562], [4.897, 7.798, 12.661], [3.182, 0.102, 12.044], [5.563, 8.074, 8.51], [8.433, 6.786, 10.771], [8.45, 1.346, 9.856], [8.962, 6.721, 6.51], [6.174, 0.086, 11.928], [8.94, 5.704, 7.79], [10.147, 10.12, 5.474], [2.839, 5.025, 11.317], [7.987, 1.631, 8.305], [7.657, 6.452, 5.54], [0.04, 3.918, 8.947], [5.44, 9.821, 7.437], [5.764, 9.775, 5.83], [8.961, 4.293, 8.586], [1.313, 9.972, 17.665], [6.74, 9.275, 11.233], [0.345, 0.484, 9.706], [3.611, 1.467, 5.911], [2.461, 5.691, 5.398], [6.728, 9.561, 16.428], [8.666, 0.412, 7.509], [9.786, 1.026, 10.807], [1.766, 6.825, 7.645], [0.842, 9.564, 9.173], [6.324, 6.992, 7.584], [7.993, 4.377, 9.859], [5.436, 4.763, 12.644], [6.371, 1.542, 8.378], [6.106, 6.777, 5.978], [4.066, 8.611, 13.788], [8.414, 3.063, 7.656], [5.112, 5.533, 5.575], [8.037, 1.447, 14.398], [1.471, 6.856, 6.036], [6.364, 8.733, 9.682], [2.21, 9.214, 9.954], [4.819, 0.511, 5.234], [4.383, 4.463, 11.404], [8.879, 8.308, 6.915], [7.054, 4.867, 12.196], [3.632, 4.993, 7.621], [3.628, 3.132, 5.588], [2.211, 5.777, 12.575], [10.186, 2.498, 11.262], [9.45, 8.048, 10.969], [10.286, 8.39, 9.595], [1.202, 9.896, 5.981], [1.726, 8.403, 5.501], [8.283, 5.239, 11.211], [1.096, 9.805, 7.585], [4.09, 7.516, 8.664], [7.354, 10.024, 5.502], [10.029, 0.23, 12.203], [1.845, 3.786, 10.936], [0.283, 3.807, 10.621], [10.402, 6.494, 5.768], [4.195, 9.534, 23.332], [9.452, 9.529, 23.344], [5.342, 0.781, 23.766], [2.717, 9.542, 19.373], [3.582, 4.199, 17.86], [0.416, 2.529, 21.947], [3.575, 0.825, 18.238], [5.668, 6.033, 21.947], [5.338, 4.284, 23.761], [9.424, 0.633, 19.711], [4.191, 6.031, 23.331], [8.198, 2.529, 21.761], [5.615, 0.834, 18.617], [1.533, 0.781, 22.229], [4.579, 6.059, 19.288], [3.691, 7.918, 15.895], [6.966, 9.524, 18.226], [5.549, 7.727, 18.639], [0.419, 9.531, 21.949], [8.193, 6.033, 21.76], [6.95, 2.559, 18.28], [9.733, 6.85, 15.177], [6.478, 8.106, 12.344], [1.528, 7.78, 22.225], [8.437, 2.56, 19.577], [5.608, 4.347, 18.531], [3.324, 7.865, 17.925], [2.902, 0.786, 23.704], [4.043, 4.161, 15.715], [0.095, 7.776, 23.759], [2.484, 6.07, 19.096], [5.338, 7.782, 23.762], [1.779, 7.733, 15.136], [9.427, 4.391, 19.179], [8.156, 0.782, 23.722], [8.311, 9.492, 19.714], [4.193, 2.531, 23.334], [4.717, 9.468, 19.433], [2.941, 6.028, 21.742], [10.45, 9.717, 14.878], [1.529, 4.279, 22.226], [2.947, 9.542, 21.744], [5.967, 4.068, 16.559], [5.673, 9.534, 21.952], [8.331, 6.019, 19.613], [4.243, 6.102, 15.652], [2.898, 4.282, 23.7], [9.45, 2.527, 23.343], [0.413, 6.028, 21.944], [6.943, 6.08, 18.214], [8.153, 7.782, 23.717], [6.783, 4.282, 22.243], [0.095, 4.278, 23.761], [9.693, 4.132, 15.709], [2.946, 2.529, 21.743], [7.03, 4.316, 20.152], [2.899, 7.783, 23.694], [2.194, 0.651, 14.413], [2.829, 2.612, 19.382], [6.942, 0.756, 20.165], [9.447, 6.027, 23.343], [4.808, 2.624, 19.475], [8.152, 4.28, 23.717], [8.202, 9.539, 21.761], [2.489, 0.943, 16.437], [0.099, 0.778, 23.764], [1.858, 4.308, 20.003], [6.788, 0.782, 22.246], [5.171, 3.748, 13.855], [5.672, 2.531, 21.953], [6.783, 7.782, 22.244], [5.704, 8.244, 16.657], [10.332, 7.971, 12.301], [8.461, 9.935, 13.86], [10.425, 8.108, 16.73], [4.202, 8.318, 11.251], [6.969, 7.79, 20.183], [6.348, 9.706, 14.726], [1.818, 7.802, 20.034], [0.335, 1.018, 18.503], [9.313, 7.843, 18.989], [6.243, 0.667, 16.657], [4.667, 0.578, 14.063], [1.786, 0.827, 20.057], [0.641, 5.446, 14.286], [8.322, 9.244, 16.155], [7.935, 2.844, 16.084], [1.557, 2.377, 17.707], [3.792, 9.975, 15.938], [9.424, 2.246, 17.732], [1.046, 6.015, 17.686], [1.451, 9.384, 13.349], [0.246, 4.034, 17.491], [2.06, 4.252, 15.277]]}, "structure_after_r2SCAN": {"cell_angstrom": [10.5, 10.5, 29.0], "elements": "O O O Si O Si O Si O O O Si Si O Si O Si O O Si O O O Si Si O O O Si Si O Si O Si O Si O Si O Si O O Si O Si O O O O Si O O O O O O O O O O Si O Si O Si O O O O O Si O Hf Hf O Hf O O O O O O Hf O Hf Hf O Hf O Hf O O O O O Hf Hf Hf O O Hf O Hf O O O O Hf Hf O O O Hf O O O Hf O O Hf O O O Hf O O O O O O Hf O Hf O O O Hf O O Hf O O Hf O O Th Th O O O O Mg O O Th O Th O Th O O O O Th Mg O", "tags": "1110100110100011111010010000001110010101011001001011010100111100100011102221121221221211112211121112121211212121221211222122212121112122121212211111111111111111111111", "positions_angstrom": [[2.68, 5.943, 9.96], [3.612, 2.549, 15.371], [4.453, 0.101, 9.678], [3.048, 6.274, 8.466], [8.428, 9.279, 11.041], [3.704, 4.766, 6.001], [3.866, 1.414, 7.511], [3.575, 9.844, 10.829], [5.03, 6.294, 12.87], [5.513, 8.206, 5.386], [9.944, 4.955, 11.511], [8.765, 9.824, 6.319], [5.03, 0.634, 8.328], [2.208, 0.648, 5.562], [4.917, 7.868, 12.628], [3.332, 0.31, 12.088], [5.563, 8.062, 8.524], [8.51, 6.828, 10.708], [8.422, 1.403, 9.848], [8.962, 6.721, 6.51], [6.346, 0.207, 11.748], [8.94, 5.704, 7.79], [10.147, 10.12, 5.474], [2.874, 4.99, 11.29], [7.987, 1.631, 8.305], [7.657, 6.452, 5.54], [0.04, 3.918, 8.947], [5.44, 9.821, 7.437], [5.764, 9.775, 5.83], [8.961, 4.293, 8.586], [0.917, 10.493, 17.37], [6.816, 9.318, 11.17], [0.313, 0.554, 9.667], [3.611, 1.467, 5.911], [2.461, 5.691, 5.398], [6.37, 9.998, 16.232], [8.666, 0.412, 7.509], [9.754, 1.103, 10.762], [1.766, 6.825, 7.645], [0.876, 9.632, 9.191], [6.324, 6.992, 7.584], [7.994, 4.402, 9.847], [5.501, 4.793, 12.519], [6.371, 1.542, 8.378], [6.106, 6.777, 5.978], [3.981, 8.594, 13.662], [8.414, 3.063, 7.656], [5.112, 5.533, 5.575], [7.359, 1.766, 14.158], [1.471, 6.856, 6.036], [6.418, 8.737, 9.634], [2.226, 9.394, 10.044], [4.819, 0.511, 5.234], [4.447, 4.471, 11.285], [8.879, 8.308, 6.915], [7.132, 4.942, 12.153], [3.632, 4.993, 7.621], [3.628, 3.132, 5.588], [2.274, 5.64, 12.596], [10.172, 2.562, 11.228], [9.546, 8.08, 10.948], [10.364, 8.418, 9.556], [1.202, 9.896, 5.981], [1.726, 8.403, 5.501], [8.343, 5.296, 11.154], [1.096, 9.805, 7.585], [4.09, 7.516, 8.664], [7.354, 10.024, 5.502], [9.917, 0.33, 12.156], [1.909, 3.742, 10.849], [0.34, 3.838, 10.603], [10.402, 6.494, 5.768], [3.796, 10.093, 23.014], [9.053, 10.088, 23.026], [4.943, 1.34, 23.448], [2.315, 10.104, 19.05], [3.158, 4.706, 17.616], [0.017, 3.088, 21.63], [3.182, 1.285, 17.832], [5.269, 6.592, 21.629], [4.939, 4.842, 23.444], [9.016, 1.197, 19.367], [3.792, 6.589, 23.014], [7.799, 3.088, 21.444], [5.181, 1.359, 18.308], [1.134, 1.34, 21.912], [4.147, 6.559, 19.005], [3.367, 8.322, 15.613], [6.519, 10.11, 17.952], [5.109, 8.243, 18.421], [0.02, 10.089, 21.631], [7.794, 6.591, 21.443], [6.544, 3.036, 17.901], [9.344, 7.432, 14.96], [6.509, 8.228, 12.348], [1.129, 8.338, 21.908], [8.025, 3.106, 19.217], [5.222, 4.865, 18.259], [2.93, 8.393, 17.656], [2.503, 1.344, 23.387], [3.471, 4.627, 15.643], [-0.304, 8.334, 23.442], [2.062, 6.625, 18.906], [4.939, 8.34, 23.445], [1.449, 8.108, 14.912], [9.0, 4.945, 18.81], [7.757, 1.34, 23.405], [7.898, 10.063, 19.425], [3.794, 3.089, 23.016], [4.308, 10.014, 19.167], [2.542, 6.586, 21.425], [10.181, 10.15, 14.814], [1.13, 4.838, 21.909], [2.548, 10.1, 21.427], [5.494, 4.602, 16.301], [5.274, 10.093, 21.635], [7.933, 6.562, 19.308], [3.836, 6.496, 15.329], [2.499, 4.841, 23.383], [9.051, 3.085, 23.026], [0.014, 6.587, 21.626], [6.506, 6.626, 17.942], [7.754, 8.34, 23.4], [6.384, 4.84, 21.926], [-0.304, 4.837, 23.444], [9.248, 4.665, 15.239], [2.546, 3.087, 21.426], [6.633, 4.828, 19.825], [2.5, 8.342, 23.377], [1.378, 1.607, 14.133], [2.403, 3.131, 19.088], [6.536, 1.307, 19.847], [9.048, 6.586, 23.025], [4.383, 3.116, 19.162], [7.753, 4.839, 23.4], [7.803, 10.097, 21.444], [1.996, 1.503, 16.024], [-0.3, 1.337, 23.447], [1.459, 4.828, 19.711], [6.388, 1.341, 21.929], [5.301, 3.706, 13.672], [5.273, 3.09, 21.636], [6.384, 8.341, 21.926], [5.277, 8.74, 16.442], [10.473, 7.981, 12.236], [8.238, 10.237, 13.782], [10.145, 8.542, 16.6], [4.283, 8.423, 11.189], [6.559, 8.35, 19.876], [6.087, 9.992, 14.52], [1.381, 8.376, 19.726], [-0.088, 1.556, 18.147], [8.897, 8.382, 18.738], [5.666, 1.059, 16.274], [4.851, 1.264, 13.982], [1.378, 1.379, 19.723], [0.32, 6.077, 14.006], [7.989, 9.742, 16.059], [7.509, 3.444, 15.703], [1.158, 2.886, 17.379], [3.067, 10.408, 15.105], [9.015, 2.816, 17.341], [0.645, 6.546, 17.467], [1.369, 10.058, 13.398], [-0.072, 4.553, 17.002], [1.488, 4.793, 15.32]]}, "run_times": ["melt and quench of 2 cells with the learned potential PET-MAD, 64 runs (166 atoms): 3,061 to 6,061 s each on 4 vCPUs (AMD EPYC, Intel Xeon).", "r²SCAN relaxation, 127 runs (166 atoms): 162 to 914 s each on 16 vCPUs (AMD EPYC, Intel Xeon).", "HSE06 single point, 4 runs (166 atoms): 492 to 948 s each on 16 vCPUs (AMD EPYC, Intel Xeon)."]}